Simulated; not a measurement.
{"formula": "Ba2Zn5In3", "space_group": "P-4m2", "property": "orbital make-up of the electronic states", "method": {"name": "r²SCAN, with Löwdin's projections of the states", "program": "our DFT code", "known_error": "In our tests on 61 crystals, our DFT code and VASP agreed within 0.05 eV on a centre and 1 point on a share nine times in ten, but another choice of orbitals often changes a share by 10 to 60% of itself, and typically moves a centre by 0.1 eV, or by 0.3 for an early metal's d and 0.7 for a metal's p."}, "notes": ["Our DFT code projects the states on free atoms' orbitals, made orthogonal by Löwdin's method, and our own script averages over energy, so counts and shares are approximate.", "A shell's centre is the mean energy of the middle 80% of its filled states, over all its element's atoms, and its marks are the means around their 10% and 90% points. Its count includes its share of the bonds, so a formally empty shell has one too.", "In our tests against measurement (in arXiv:1505.05245 and arXiv:2007.11150), r²SCAN put the d states of Zn and Cd 1.6 to 3.2 eV too high.", "Energies are from the Fermi level, and states are counted down to −17 eV. A shell may have gaps between its marks, so its centre is a mean and needn't be a level. Weight in a distant band can pull a mark far out, and the centre too.", "Densities of states are of both spins, and are converged to about 5%, except beside narrow peaks and in dips. Those at the Fermi level are averaged over about 0.1 eV, so beside a steep edge they take in its tail.", "The rest of the states lies in shells that aren't named, such as most elements' outer s, or in no orbital, as between the atoms. Most metals' empty p shells aren't projected on, so their neighbours' counts and shares take in part of that weight.", "The empty d shell of Ba is projected on for the shares, and not for the counts.", "The d shell of Ba is wide enough to take in part of the neighbours' states, so its weight at the Fermi level can be too high.", "These states are calculated without spin–orbit coupling, which would split Ba 5p and In 5p."], "caution": "The crystal's structure or ground state is in some doubt; see the notes after the results.", "values": {"filled_shells": {"Ba 5p": {"electrons_per_atom": 6.0, "centre_eV": -13.74, "lower_mark_eV": -13.8, "upper_mark_eV": -13.4}, "Zn 3d": {"electrons_per_atom": 10.0, "centre_eV": -7.42, "lower_mark_eV": -7.8, "upper_mark_eV": -7.0}, "In 5s": {"electrons_per_atom": 1.3, "centre_eV": -5.59, "lower_mark_eV": -8.2, "upper_mark_eV": -2.1}, "In 5p": {"electrons_per_atom": 2.7, "centre_eV": -2.47, "lower_mark_eV": -7.2, "upper_mark_eV": -0.5}}, "states_at_the_fermi_level_per_eV_per_atom": 0.47, "mean_states_per_eV_per_atom_in_ranges_from_the_fermi_level": {"−1.5 to 0 eV": 0.46, "−0.3 to 0 eV": 0.43, "0 to 0.3 eV": 0.53, "0 to 1.5 eV": 0.36}, "shares_at_the_fermi_level_percent": {"Ba 5d": 37, "In 5p": 24, "In 5s": 3, "Zn 3d": 1, "the rest": 35}, "states_at_the_fermi_level_per_eV_per_atom_of_its_element": {"Ba 5d": 0.86, "Zn 3d": 0.007, "In 5s": 0.051, "In 5p": 0.37}}, "structure": {"cell": {"a": 4.742, "c": 11.007}, "sites": [["Ba", "2g", 0, 0.5, 0.2347], ["Zn", "1a", 0, 0, 0], ["Zn", "1b", 0.5, 0.5, 0], ["Zn", "1c", 0.5, 0.5, 0.5], ["Zn", "2g", 0, 0.5, 0.9012], ["In", "1d", 0, 0, 0.5], ["In", "2g", 0, 0.5, 0.6513]], "relaxed_in": "r²SCAN", "starting_structure": "a guess, made by putting other elements into a known structure and scaling its cell"}, "ground_state": {"method": "r²SCAN", "program": "our DFT code", "energy_above_hull_meV_per_atom": 99, "magnetic_order": "ferromagnetic", "kind_of_order_is_decided_in_this_method": false}, "notes_on_the_results": {"notes": ["Within 1.5 eV of the Fermi level the density of states, per eV and atom and averaged over about 0.1 eV, is highest (0.62) at −0.95 eV. It stays above half of that from −2.23 to +0.88 eV, which reaches beyond those 1.5 eV. Within 1.5 eV of the Fermi level it is lowest (0.20) at +1.35 eV.", "The remaining notes are on the crystal's structure and ground state.", "The magnetic order is undecided, since no order with opposed spins was tried. DFT often gives a metal weak moments that the real one lacks, so this one's may not be real."]}, "run_times": {"this_property": ["Our DFT code, r²SCAN single point with density of states, 4 runs (10 atoms, 1,176-point k-mesh for the density of states, spin-polarised): from 90 s (256 k-points) to 1.9 min (605 k-points) on 16 vCPUs (AMD EPYC), summing to 6.8 min.", "Of these, the runs added for the analysis of the shells (methods run: r²SCAN) used 54 vCPU-minutes.", "Of these, the runs added for the analysis of the Fermi level (methods run: r²SCAN) used 54 vCPU-minutes.", "A calculation may also rest on runs that weren't added for it."]}}